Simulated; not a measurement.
{"formula": "LiCrH4", "space_group": "I4_1/amd", "property": "magnetocrystalline anisotropy and orbital moments", "method": {"name": "r²SCAN with spin–orbit coupling, in the projected form, by second variation, summed by tetrahedra", "program": "dft", "known_error": "On 20 ferromagnetic metals in our tests, given their measured structures and orders, it had the measured easy direction for 16 and the anisotropy constant within a factor of two for 10, but another order can reverse its sign. r²SCAN has no unique form for spins that can tilt. On 60 random magnets with small cells, in the DFT code but with smearing, older PAW data and coarser k-meshes, the spin–orbit part in its multicollinear form, which we trust less, differed from the projected form's by a median of 21%, and had the other sign for 6. In the projected form, second variation came within 10% of self-consistent runs for 56 of the 58 of those that had both."}, "notes": ["The anisotropy is for 0 K, and includes the dipolar energy. We haven't tested the orbital moments against measurements.", "The remaining notes are on the crystal's structure and ground state.", "r²SCAN can give a metal moments that are too large, or that the real one lacks, and can choose the wrong order."], "structure": {"origin_choice": 2, "cell": {"a": 4.399, "c": 8.476}, "sites": [["Li", "4a", 0, 0.75, 0.125], ["Cr", "4b", 0, 0.25, 0.375], ["H", "16f", 0.2787, 0, 0]], "relaxed_in": "r²SCAN", "starting_structure": "a calculated one, made by putting other elements into a structure from the Materials Project or the Crystallography Open Database and relaxing it with the learned potential PET-OMat"}, "values": {"anisotropy_constant_MJ_per_m3": -0.032, "anisotropy_energy_meV_per_magnetic_atom": -0.0081, "easy_plane_at_right_angles_to": "c", "direction_is_clear_of_the_k_point_error": true, "field_that_turns_it_out_of_the_plane_T": 0.095, "spin_magnetisation_T": 0.83, "orbital_moments_μB": {"spins along c": {"Cr": -0.008}, "spins along a": {"Cr": -0.011}}}, "ground_state": {"method": "r²SCAN", "program": "dft", "energy_above_hull_meV_per_atom": 34, "magnetic_order": "ferromagnetic"}, "notes_on_the_results": {"notes": ["Spin–orbit coupling is added to the collinear state by second variation. In r²SCAN the spin moments within atomic spheres are Cr 2.28, H −0.04 μB.", "The spins lie in the plane at right angles to c. Along c they cost 0.0081 meV per magnetic atom more, so K = −0.0315 MJ/m³, to within about 0.0104 from the k-points and how they are summed.", "In meV per magnetic atom, the energy along a less that along c is made of −0.0215 from spin–orbit coupling in second variation with smearing, +0.0011 from removing the smearing and +0.0124 from the dipolar fields between the atoms (without a sample's shape). Half the change in each element's spin–orbit energy is Li +0.0000, Cr −0.0213, H +0.0000. That splits what two elements cause together equally between them, and would add up to the first part if second order were exact.", "Orbital moments are means over a site's atoms, projected on orthogonalised (Löwdin) atomic orbitals, in second variation, and positive where parallel to the atom's spin.", "As a magnet it has no easy axis, and so no magnetic hardness.", "The dipolar part is summed over the spin density of the run without spin–orbit coupling. It leaves out each atom's field on itself, taking an atom to be all the points that lie nearest to it. With touching spheres as the atoms, it would be +0.0099 meV per magnetic atom, in place of +0.0124.", "In its projected form, r²SCAN sees the spin density only along the direction that is being tested, so a tilt of the spins away from that direction has no exchange field.", "The finest k-mesh has 3,456 points. The directions' energies are summed on it by tetrahedra, which have no smearing but converge more slowly with the k-mesh. The density, the spin and orbital moments and the elements' shares have a Gaussian smearing of 0.1 eV. The PAW data and the cutoff, of 561 eV, are the defaults of the DFT code."]}, "run_times": {"this_property": ["r²SCAN single point (12 atoms, 432 k-points, spin-polarised): 9 s on 4 vCPUs (Intel Xeon).", "NumPy and SciPy, dipolar sum over the spin density: 5 s on 4 vCPUs (Intel Xeon).", "r²SCAN single point with force-theorem magnetic anisotropy, continued from the converged state (12 atoms, 432 k-points, 3,456-point k-mesh for the non-self-consistent bands, spin-polarised): 77 s on 4 vCPUs (Intel Xeon).", "Together these used 6.1 vCPU-minutes."]}}